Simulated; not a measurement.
{"formula": "AgAuIn2O4", "space_group": "P-6m2", "property": "point defect", "of": {"defect": "Ag vacancy"}, "method": {"name": "HSE06 supercell at one k-point, with the atoms held where r²SCAN left them after a search in PBEsol, and corrected for its size", "program": "VASP 6.6.1, with our DFT code for the band gap and the permittivities, and pydefect 0.10.1 for the correction", "known_error": "This sort of defect wasn't checked systematically, but donors' levels deeper than 0.1 eV were 0.3 eV from measured ones on average, and anion vacancies' 0.5 eV; those tests had no host whose gap r²SCAN closes."}, "notes": ["A shallow level's depth isn't the hybrid's own, since the model takes its mass and permittivity from the study in r²SCAN.", "The remaining notes are on the crystal's structure and ground state.", "r²SCAN puts Cu's and Ag's filled d levels too high, so such a compound's gap is typically 0.8 to 1.5 eV too narrow, and can close."], "caution": "Some of these results are doubtful; see the notes after them.", "structure": {"cell": {"a": 3.301, "c": 12.506}, "sites": [["Ag", "1a", 0, 0, 0], ["Au", "1d", "1/3", "2/3", 0.5], ["In", "2i", "2/3", "1/3", 0.2519], ["O", "2g", 0, 0, 0.1667], ["O", "2h", "1/3", "2/3", 0.336]], "relaxed_in": "r²SCAN", "starting_structure": "a calculated one from the Open Quantum Materials Database"}, "values": {"host_band_gap_eV": 0.73, "stable_charges": [0, -1], "transition_levels": [{"charges": "0/-1", "above_valence_band_eV": 0.12, "below_conduction_band_eV": 0.61, "kind": "shallow acceptor"}]}, "ground_state": {"method": "r²SCAN", "program": "our DFT code", "energy_above_hull_meV_per_atom": 19, "magnetic_order": "none"}, "notes_on_the_results": {"notes": ["Charges from +1 to −1 were calculated, in a supercell of 72 atoms whose images lie 9.9 Å apart. There, at one mean-value k-point, away from Γ, VASP relaxed seven defect structures with PBEsol, and then, with r²SCAN, the best at each charge that the defect held. A relaxation stops, often at its first step in the second functional, once it is predicted to gain under 4 meV more in the first or 8 meV in the second, and that gain is counted. One that runs out of steps may have up to 50 meV left. The size correction (after Kumagai and Oba) uses a static permittivity of 7.4 to 8.8 by axis, from our DFT code's perturbation theory with r²SCAN. That functional gives this crystal next to no gap, so the permittivity is a rough one, from a coarse k-mesh that avoids the points of high symmetry, and with the response to a field in HSE06.", "VASP then ran HSE06 on two of the defect's structures and on the perfect cell, with the atoms held. Those are the states that were stable in r²SCAN or might become so, and the hybrid hasn't tested any other charge. The valence-band top is the perfect cell's highest level, moved by r²SCAN's step from its k-point to the true top, and the gap of 0.7 eV is HSE06's by our DFT code. Spin–orbit coupling is left out, and may narrow that gap by up to a few tenths of an eV.", "As the Fermi level rises through the gap, the defect's charge goes from 0 to −1. (0/−1) is shallow: no deeper state of its hole was found, and a hydrogen-like model with a calculated band mass of 0.6 free-electron masses binds it by roughly 0.12 eV. No positive state was found to be stable in the gap.", "Counting from the valence-band top, the study from r²SCAN's energies, in the same gap, has (0/−1) shallow, about 0.12 eV from the valence-band top by a hydrogen-like model.", "At a charge of −1, its 2 nearest O (at first 2.08 Å away) move by under 0.05 Å on average.", "In HSE06 some of the charge is in a band at a charge of 0, so that state is left out.", "These further numbers aren't settled. A state at a charge of 0 isn't counted, since some of the charge is in a band. If it is counted, then by HSE06's own states, at 0 and −1, (0/−1) lies 0.19 eV above the valence-band top. The energy of so spread a hole depends on the cell. At its one k-point, the perfect crystal's highest filled level lies 0.06 eV below the valence-band top, and the hole gains up to 0.12 eV by exchange with itself.", "With so narrow a gap in r²SCAN the bands are far from parabolic, so the band mass is rough, and so is a shallow level's depth.", "In r²SCAN the crystal's bands meet or nearly do, so its step to the valence-band top is rough.", "The remaining notes are on the crystal's structure and ground state.", "Spin–orbit coupling takes the ground state's density of states at the Fermi level from 0.02 to 0.11 per eV per atom."]}, "run_times": {"this_property": ["Our DFT code, r²SCAN single point (8 atoms, 98 k-points): 6 s on 4 vCPUs (AMD EPYC).", "Our DFT code, HSE06 single point with band energies (8 atoms, 192 k-points, bands at 4 k-points): 58 s on 16 vCPUs (AMD EPYC).", "Our DFT code, HSE06 single point (8 atoms, 192 k-points): 23 s on 16 vCPUs (AMD EPYC).", "Our DFT code, r²SCAN single point with band energies (8 atoms, 243 k-points, bands at 4 k-points): 11 s on 4 vCPUs (AMD EPYC).", "Our DFT code, r²SCAN DFPT permittivity and Born charges with their ground state (8 atoms, 98 k-points): 4.7 min on 4 vCPUs (AMD EPYC).", "Our DFT code, HSE06 DFPT permittivity and Born charges with their ground state (8 atoms, 98 k-points): 16 min on 16 vCPUs (AMD EPYC).", "Our DFT code, r²SCAN DFPT Γ-point phonons with their ground state (8 atoms, 98 k-points): 22 min on 4 vCPUs (AMD EPYC).", "pydefect, finite-size charge corrections, 7 runs: 2 to 3 s each on 4 vCPUs (AMD EPYC), summing to 20 s.", "Its runs, timed or not, include those on the perfect crystal, and the semilocal search for the defect's structures."]}}